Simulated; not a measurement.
{"formula": "SrHoInCl6", "space_group": "P-31c", "property": "refractive index and optical absorption", "method": {"name": "r²SCAN+rVV10 by independent particles, moved to HSE06's gap, without excitons, local fields, phonons or spin–orbit coupling", "program": "our DFT code", "known_error": "We have no test with 4f electrons held in the core, and in our tests on 54 other crystals with direct gaps over 1.2 eV, it missed the refractive index measured below the gap by 3% on average."}, "notes": ["The 4f electrons of Ho are held in the core, so every transition from or to them is missing, and the real crystal can absorb light below these onsets.", "Spin–orbit coupling, which is left out, may lower the onsets.", "The onsets rest on HSE06's gap, which is too narrow in such halides, and leave out excitons, which lower a real edge and so take back part of that error. In our tests on five, that gap lay from 1.5 eV under the measured edge of absorption to 0.3 above it.", "The remaining notes are on the crystal's structure and ground state.", "Ho is calculated as trivalent, with its 4f electrons held in the core, so their moment and levels are left out. Its PAW file is pslibrary's, regenerated with an added f projector that was set by agreement with VASP.", "The gap in r²SCAN+rVV10 is usually too narrow, but the 4f levels that are left out, above all Pr's and Tb's, can really lie inside a wide gap, and make the real one narrower still."], "structure": {"cell": {"a": 7.285, "c": 12.505}, "sites": [["Sr", "2c", "1/3", "2/3", 0.25], ["Ho", "2d", "2/3", "1/3", 0.25], ["In", "2b", 0, 0, 0], ["Cl", "12i", 0.027, 0.3826, 0.6301]], "relaxed_in": "r²SCAN+rVV10", "starting_structure": "a calculated one from the Alexandria database"}, "values": {"refractive_index_at_long_wavelengths": 1.78, "electronic_permittivity": 3.16, "refractive_index_at_589_nm": 1.82, "refractive_index_at_589_nm_by_polarisation": {"across c": 1.83, "along c": 1.81}, "birefringence_at_long_wavelengths": 0.022, "birefringence_at_589_nm": 0.021, "abbe_number": 25, "onset_of_direct_absorption_at_1_per_μm_eV": 4.64, "onset_above_band_gap_eV": 0.13, "onset_of_direct_absorption_at_10_per_μm_eV": 4.86, "direct_absorption_at_589_nm_per_μm": 0, "efficiency_of_an_ideal_solar_cell_0.5_μm_thick_by_direct_absorption_percent": 0.0}, "ground_state": {"method": "r²SCAN+rVV10", "program": "our DFT code", "energy_above_hull_meV_per_atom": 59, "magnetic_order_without_4f_moments": "none"}, "notes_on_the_results": {"notes": ["Every transition is moved up by 0.64 eV, which makes the least direct gap 4.55 eV, as in HSE06. The band gap in HSE06 is 4.51 eV, and without phonons nothing is absorbed between the two.", "The transition across r²SCAN+rVV10's least direct gap, at Γ, is weak: its Kane energy 2|p|²/m is 0.80 eV, as a mean over polarisations (0.00 across c and 2.4 along c). The first transition at that point whose mean Kane energy is 1 eV or more lies 0.23 eV higher.", "Some polarisation reaches 1 per μm at 4.56 eV, and at 4.78 eV all of them do, a spread of 0.21 eV. By axis, it is first reached at 4.78 eV across c and 4.56 eV along c.", "Up to 12 eV, the mean ε₂, smoothed by 0.1 eV, has peaks of 3.7 at 5.1 eV, 4.5 at 7.3 eV, 2.9 at 9.1 eV and 3.6 at 10.2 eV."]}, "run_times": {"this_property": ["Our DFT code, HSE06 single point with band energies (18 atoms, 12 k-points, bands at 3 k-points): 3.6 min on 16 vCPUs (Intel Xeon).", "Our DFT code, r²SCAN+rVV10 single point with independent-particle optics (18 atoms, 48 k-points, 196 bands, k·p interpolation between the k-points): 2.5 min on 4 vCPUs (Intel Xeon).", "Our DFT code, r²SCAN+rVV10 single point with independent-particle optics (18 atoms, 48 k-points, 1 k-point for the optics, 68 empty bands): 69 s on 4 vCPUs (Intel Xeon).", "Together these used 73 vCPU-minutes."]}}